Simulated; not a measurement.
{"formula": "NbMo2O6", "space_group": "P4_2nm", "property": "a calculation that gave no result", "of": {"calculation": "the spins' linear response", "settings": {"transition": "Néel", "functional": "r2SCAN"}}, "method": {"name": "the spins' linear response, for the crystal as relaxed in r²SCAN+U (U = 2.7 eV on Mo)", "program": "dft"}, "notes": ["The remaining notes are on the crystal's structure and ground state.", "The gap in r²SCAN+U may be too narrow, but a U on Mo or W can also open a gap in a crystal that is really a metal.", "r²SCAN+U can choose the wrong magnetic order, or give one to a crystal that really has none.", "With a U, an order of the d orbitals can distort a crystal far more than it really does."], "caution": "The crystal's structure or ground state is in some doubt; see the notes after the results.", "structure": {"cell": {"a": 4.763, "c": 9.39}, "sites": [["Nb", "2a", 0, 0, 0], ["Mo", "2a", 0, 0, 0.3327], ["Mo", "2a", 0, 0, 0.6638], ["O", "4c", 0.1903, 0.1903, 0.1585], ["O", "4c", 0.2019, 0.2019, 0.8383], ["O", "4c", 0.2058, 0.2058, 0.4926]], "relaxed_in": "r²SCAN+U (U = 2.7 eV on Mo)", "starting_structure": "a calculated one from the Alexandria database"}, "ground_state": {"method": "r²SCAN+U", "program": "dft", "energy_above_hull_meV_per_atom": 10, "magnetic_order": "antiferromagnetic"}, "notes_on_the_results": {"notes": ["The calculation in r²SCAN gave no ordering temperature. The response leaves out the U with which the crystal was relaxed. In this calculation its electrons settled in a metallic state, which is probably not their lowest, so there are no values.", "The remaining notes are on the crystal's structure and ground state.", "The crystal's relaxation began in space group P4_2/mnm with 18 atoms in the primitive cell, and didn't keep that symmetry.", "A U works against bonds between atoms of Mo or W, and favours moments in their place: in our tests with r²SCAN, it removed the pairs of MoO₂'s measured structure, and took the real La₂Mo₂O₇ from 9 to 67 meV per atom above the hull. Here such atoms have moments and lie near enough to bond, so those moments, the structure and any gap may be false, and the crystal may seem more stable than it is."]}, "run_times": {"this_calculation": ["r²SCAN single point (18 atoms, 64 k-points, spin-polarised, light settings): 34 s on 4 vCPUs (AMD EPYC)."]}}